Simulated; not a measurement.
{"formula": "Sr2BiSbO6", "space_group": "P2_1/c", "property": "elastic stiffness", "method": {"name": "r²SCAN, from the stresses under strains of about 1% with the atoms relaxed, at 0 K", "program": "dft", "known_error": "In our tests of r²SCAN on semiconductors and insulators without moments, the bulk modulus was typically 6% from the measured one (167 crystals), and the shear modulus 4%, mostly too high (57)."}, "notes": ["The constants are the independent ones, in Voigt's notation, with x along a and y in the plane of a and b.", "The first three moduli are a polycrystal's, as Hill's means of Reuss's and Voigt's bounds, and they give the sound speeds and the Debye temperature. The hydrostatic bulk modulus is a single crystal's, in the limit of zero pressure. The minimum conductivity is Cahill's estimate of what vibrations alone would carry in the same solid fully disordered, at high temperature, and isn't the crystal's.", "An elastically stable crystal can still have unstable vibrations.", "The values leave out spin–orbit coupling.", "The remaining notes are on the crystal's structure and ground state.", "With spin–orbit coupling a gap in r²SCAN is usually too narrow, so it needn't be nearer the real one than the gap without."], "caution": "The crystal's structure or ground state is in some doubt; see the notes after the results.", "structure": {"cell": {"a": 5.867, "b": 5.999, "c": 10.189, "beta": 124.9}, "sites": [["Sr", "4e", 0.2614, 0.045, 0.7497], ["Bi", "2a", 0, 0, 0], ["Sb", "2d", 0.5, 0, 0.5], ["O", "4e", 0.1774, 0.0343, 0.2713], ["O", "4e", 0.2719, 0.6879, 0.0462], ["O", "4e", 0.3715, 0.2267, 0.0539]], "relaxed_in": "r²SCAN", "starting_structure": "a calculated one from the Alexandria database"}, "values": {"bulk_modulus_GPa": 135, "shear_modulus_GPa": 60.9, "young_modulus_GPa": 159, "poisson_ratio": 0.3, "elastically_stable": true, "elastic_constants_GPa": {"C11": 204, "C12": 115, "C13": 85.6, "C22": 214, "C23": 81.6, "C33": 231, "C44": 64.7, "C55": 53.5, "C66": 72.0, "C15": -0.6, "C25": 11.1, "C35": -13.3, "C46": 7.9}, "density_g_per_cm3": 6.8, "hydrostatic_bulk_modulus_GPa": 135, "bulk_modulus_bounds_GPa": [135, 135], "shear_modulus_bounds_GPa": [59.3, 62.6], "universal_anisotropy_index": 0.28, "bulk_over_shear_modulus": 2.21, "young_moduli_along_x_y_z_GPa": [134, 141, 183], "linear_compressibilities_along_x_y_z_per_TPa": [2.51, 2.33, 2.59], "longitudinal_sound_speed_km_per_s": 5.64, "transverse_sound_speed_km_per_s": 2.99, "mean_sound_speed_km_per_s": 3.35, "debye_temperature_K": 407, "minimum_lattice_thermal_conductivity_W_per_m_K": 1.1}, "ground_state": {"method": "r²SCAN", "program": "dft", "energy_above_hull_meV_per_atom": 5, "magnetic_order": "none"}, "notes_on_the_results": {"notes": ["The remaining notes are on the crystal's structure and ground state.", "Learned potentials relaxed some other structures of this formula and put them higher, and DFT didn't calculate them, so one may still be lower.", "Without spin–orbit coupling, a wide gap in r²SCAN of an oxide of Bi is typically within about 10% of the measured edge of absorption."]}, "run_times": {"this_property": ["r²SCAN relaxation in a fixed cell for the elastic constants, 9 runs (20 atoms, 72 k-points): from 7 s (1 step) to 27 s (5 steps) on 16 vCPUs (AMD EPYC), summing to 2.8 min."]}}